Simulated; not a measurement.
{"material": "amorphous W₆₄Nb₃₆", "family": "amorphous metals", "design": {"base": "W", "second": "Nb", "second_percent": 36, "third": null, "third_percent": 0, "fourth": null, "fourth_percent": 0}, "nominal_atomic_percent": {"Nb": 36.0, "W": 64.0}, "method": "One cell of this glass, which learned potentials quenched from the melt and DFT then relaxed. One cell's values scatter about the glass's. So fast a quench leaves more disorder than a real glass has, and the composition may really crystallise or unmix. VASP then calculated the cells in r²SCAN at one k-point, without spin. A cell counts as relaxed if no force is over 0.15 eV/Å. For the moduli, our DFT code relaxed the atoms of this cell further, to a tolerance of 0.01 eV/Å, in r²SCAN at one k-point, at VASP's volume and with spin treated as in VASP. No atom moved by more than 0.03 Å. Our DFT code then relaxed the atoms again under each of six strains, at ±1%. A cell gives no moduli if an atom then moves by over 0.15 Å. One k-point is coarse for a metal, so a finer mesh could move the moduli either way. The moduli are Voigt's averages, an upper bound. Neighbours are counted within the mean of their solid-angle shells, and their means are over the atoms. The mean bond length averages each kind of bond's median. The formation energy is from the elements' crystals and molecules, whose runs had their own cutoff and k-meshes, with no correction.", "check_against_measurements": {"summary": "Against measurements on amorphous metals, this method's mean error, and its root-mean-square error in a change, were: density 3% high and 9% (31 cases); Young's modulus 9% low and 17% (58 cases, and 2 with no value). Over amorphous materials of all sorts, they were 1% high and 2% for 50 bond lengths, and 1% high and 13% for 53 coordination numbers. No formation energy or thermal conductivity was compared. Magnetisations were compared almost only for alloys rich in Fe, Co and Ni. The spins start parallel, so a dilute alloy can keep a moment here and really be no ferromagnet, as Co₄₅Y₅₅ did, with 0.12 T. Moduli for which DFT relaxed the atoms under strain, as here, weren't compared with measurements. In those that were, a learned potential proposed how the atoms shift, which relaxes them less fully, and so gives stiffer values. So this record's method is probably further below measured moduli, on average, than that comparison shows.", "properties": {"density": {"bar": "missed, with an error in a change of 9%, against a bar of 5.5% and 80% for predicting no change", "least_change_taken_as_resolved": "10%"}, "Young's modulus": {"bar": "unchecked", "least_change_taken_as_resolved": "22%"}}}, "atoms_in_the_cell": {"Nb": 36, "W": 64}, "density_g_per_cm3": 14.56, "youngs_modulus_gpa": 144.229, "mean_coordination": 12.88, "mean_bond_length_angstrom": 2.948, "formation_energy_ev_per_atom": 0.345, "bulk_modulus_gpa": 229.507, "shear_modulus_gpa": 51.685, "failures": [], "structure_from_the_learned_potential": {"cubic_cell_side_angstrom": 11.977, "positions_angstrom": {"Nb": [[0.571, 3.126, 6.937], [0.553, 5.756, 11.68], [4.032, 11.369, 4.796], [9.556, 3.513, 7.727], [6.016, 8.883, 10.511], [2.297, 11.764, 9.256], [6.197, 0.897, 4.57], [7.573, 7.033, 0.471], [3.738, 7.91, 4.838], [9.241, 6.216, 7.17], [3.082, 4.837, 1.004], [11.576, 7.768, 6.455], [8.497, 1.911, 3.606], [10.487, 8.091, 11.272], [7.753, 7.344, 9.261], [5.834, 5.58, 11.197], [5.298, 6.895, 2.757], [3.351, 9.595, 2.377], [2.48, 7.551, 7.337], [11.573, 1.063, 2.211], [8.766, 0.999, 6.925], [6.661, 11.889, 11.469], [2.357, 4.898, 8.506], [9.859, 6.681, 4.076], [4.321, 7.784, 0.244], [6.032, 9.624, 4.258], [8.246, 8.46, 2.886], [3.155, 9.097, 9.474], [9.943, 10.871, 2.541], [11.287, 8.059, 1.801], [10.636, 2.094, 5.246], [11.632, 11.67, 5.062], [8.518, 9.937, 11.858], [3.826, 2.369, 3.369], [9.16, 1.182, 0.634], [1.957, 0.664, 6.192]], "W": [[6.918, 6.852, 4.92], [7.57, 4.489, 9.401], [9.993, 5.874, 1.172], [3.639, 10.173, 7.014], [2.386, 2.28, 8.641], [3.953, 1.856, 0.751], [11.782, 3.413, 9.552], [5.706, 8.459, 7.331], [4.78, 11.757, 2.156], [6.578, 2.704, 6.561], [10.023, 10.573, 7.246], [2.02, 0.341, 3.152], [4.358, 1.309, 10.212], [8.521, 11.037, 4.783], [9.61, 11.66, 9.957], [7.82, 5.215, 2.816], [4.962, 6.406, 8.856], [6.816, 5.467, 7.062], [3.507, 3.104, 6.052], [11.169, 4.909, 5.387], [6.982, 1.269, 8.907], [4.513, 0.92, 7.399], [0.646, 7.648, 9.452], [10.359, 3.688, 2.851], [8.428, 8.67, 6.177], [5.081, 3.567, 8.505], [9.203, 2.311, 10.117], [10.244, 8.44, 8.745], [1.082, 2.943, 4.299], [7.78, 10.158, 8.845], [0.946, 7.48, 4.155], [8.566, 4.223, 5.198], [1.791, 2.65, 11.159], [10.699, 9.267, 4.549], [8.321, 4.026, 0.354], [0.086, 10.359, 9.934], [7.415, 11.442, 2.291], [3.901, 4.012, 10.685], [0.682, 10.149, 2.577], [4.398, 5.581, 6.183], [1.918, 11.906, 0.477], [11.021, 3.423, 0.219], [1.69, 9.875, 5.059], [1.737, 5.458, 5.751], [6.659, 11.146, 6.679], [5.199, 10.982, 9.032], [6.062, 9.423, 1.335], [5.835, 4.02, 4.304], [11.76, 5.642, 8.059], [11.47, 0.808, 8.136], [0.802, 10.069, 7.518], [11.232, 10.759, 0.32], [2.841, 6.591, 10.541], [3.098, 5.069, 3.575], [11.735, 1.045, 10.949], [1.487, 8.965, 11.91], [0.391, 5.301, 2.669], [4.063, 10.672, 11.617], [5.589, 4.378, 1.602], [9.889, 5.45, 10.224], [6.406, 2.681, 11.232], [1.333, 2.927, 1.721], [6.488, 1.989, 1.907], [2.207, 7.302, 1.864]]}}, "structure_relaxed_by_dft": {"cubic_cell_side_angstrom": 11.989, "positions_angstrom": {"Nb": [[0.597, 3.081, 6.95], [0.611, 5.802, 11.763], [4.019, 11.353, 4.814], [9.654, 3.508, 7.738], [5.91, 8.763, 10.441], [2.268, 11.826, 9.301], [6.124, 0.933, 4.576], [7.59, 6.986, 0.353], [3.733, 7.942, 4.837], [9.279, 6.255, 7.233], [3.088, 4.838, 0.983], [11.582, 7.811, 6.473], [8.499, 1.827, 3.625], [10.443, 7.989, 11.282], [7.778, 7.328, 9.316], [5.797, 5.535, 11.253], [5.322, 6.894, 2.711], [3.374, 9.591, 2.397], [2.499, 7.571, 7.345], [11.553, 1.014, 2.196], [8.731, 0.945, 6.923], [6.679, 11.833, 11.475], [2.422, 4.924, 8.4], [9.836, 6.679, 4.086], [4.239, 7.81, 0.264], [6.005, 9.597, 4.256], [8.24, 8.432, 2.82], [3.037, 9.168, 9.538], [9.914, 10.887, 2.565], [11.318, 8.028, 1.833], [10.66, 2.107, 5.27], [11.645, 11.655, 5.044], [8.498, 9.882, 11.807], [3.79, 2.353, 3.315], [9.123, 1.141, 0.578], [1.954, 0.681, 6.18]], "W": [[6.891, 6.839, 4.885], [7.588, 4.472, 9.379], [10.003, 5.872, 1.188], [3.574, 10.199, 7.085], [2.47, 2.295, 8.585], [3.956, 1.863, 0.72], [11.81, 3.376, 9.55], [5.734, 8.466, 7.242], [4.781, 11.783, 2.13], [6.697, 2.73, 6.53], [10.086, 10.638, 7.222], [1.983, 0.297, 3.191], [4.382, 1.284, 10.232], [8.435, 11.019, 4.789], [9.587, 11.64, 9.93], [7.816, 5.198, 2.781], [5.007, 6.379, 8.818], [6.887, 5.476, 7.035], [3.581, 3.07, 6.011], [11.162, 4.915, 5.422], [6.985, 1.275, 8.906], [4.569, 0.893, 7.427], [0.648, 7.661, 9.493], [10.358, 3.692, 2.869], [8.428, 8.672, 6.149], [5.148, 3.539, 8.499], [9.231, 2.262, 10.109], [10.256, 8.572, 8.793], [1.045, 2.996, 4.291], [7.784, 10.109, 8.795], [0.944, 7.475, 4.179], [8.575, 4.246, 5.166], [1.785, 2.572, 11.129], [10.643, 9.254, 4.55], [8.334, 4.071, 0.272], [0.027, 10.374, 9.942], [7.391, 11.43, 2.294], [3.858, 4.022, 10.634], [0.655, 10.125, 2.606], [4.425, 5.62, 6.163], [1.871, 11.863, 0.492], [11.032, 3.406, 0.226], [1.69, 9.884, 5.065], [1.73, 5.442, 5.746], [6.627, 11.109, 6.672], [5.205, 10.948, 9.054], [6.07, 9.43, 1.312], [5.82, 4.054, 4.315], [11.785, 5.619, 8.088], [11.399, 0.864, 8.205], [0.768, 10.13, 7.513], [11.189, 10.673, 0.345], [2.932, 6.54, 10.439], [3.085, 5.064, 3.591], [11.72, 0.986, 11.051], [1.464, 8.923, 11.978], [0.353, 5.32, 2.651], [4.047, 10.691, 11.654], [5.566, 4.295, 1.638], [9.887, 5.373, 10.23], [6.393, 2.684, 11.189], [1.309, 2.887, 1.684], [6.496, 1.952, 1.877], [2.229, 7.253, 1.971]]}}, "run_times": ["tight r²SCAN relaxation in our DFT code, 6 runs (100 atoms): 25 to 71 s each on 16 vCPUs (AMD EPYC).", "r²SCAN relaxations in our DFT code at a strain of each sign, 30 runs (100 atoms): 49 to 129 s each on 16 vCPUs (AMD EPYC, Intel Xeon)."]}